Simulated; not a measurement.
{"formula": "C6H8Cl4N4Pd", "space_group": "P2_1/c", "property": "band gap under pressure", "method": {"name": "r²SCAN+rVV10, from cells of slightly less and more volume with the shape and atoms relaxed, at 0 K", "program": "dft", "known_error": "In our tests of r²SCAN on nine mostly stiff crystals without moments, the gap's dE/d ln V was on average 1.0 eV from the measured one and its dE/dP 7 meV per GPa, though a soft crystal's error per GPa can be many times that."}, "notes": ["Its molecules, chains or layers are only weakly bound to one another, so the modulus, and any slope per GPa, is rough."], "caution": "Some of these results are doubtful; see the notes after them.", "structure": {"cell": {"a": 4.649, "b": 10.574, "c": 11.854, "beta": 110.95}, "sites": [["Pd", "2a", 0, 0, 0], ["C", "4e", 0.1522, 0.1075, 0.4227], ["C", "4e", 0.1969, 0.5925, 0.8729], ["C", "4e", 0.3507, 0.0036, 0.4525], ["N", "4e", 0.0741, 0.0468, 0.6985], ["N", "4e", 0.101, 0.573, 0.168], ["H", "4e", 0.1747, 0.2011, 0.4612], ["H", "4e", 0.2539, 0.0884, 0.7679], ["H", "4e", 0.2622, 0.6891, 0.8651], ["H", "4e", 0.2983, 0.6218, 0.2162], ["Cl", "4e", 0.2597, 0.1487, 0.1442], ["Cl", "4e", 0.3498, 0.6559, 0.5999]], "relaxed_in": "r²SCAN+rVV10", "starting_structure": "a measured one from the Crystallography Open Database"}, "values": {"gap_slope_with_pressure_meV_per_GPa": -21.3, "gap_slope_with_log_volume_eV": 0.41, "least_direct_gap_slope_with_log_volume_eV": 0.36, "hydrostatic_bulk_modulus_GPa": 19.0}, "ground_state": {"method": "r²SCAN+rVV10", "program": "dft", "energy_above_hull_meV_per_atom": 209, "band_gap_eV": 1.72, "magnetic_order": "none"}, "notes_on_the_results": {"notes": ["With 2% less and more volume (steps of 0.02 in ln V), and the shape and atoms relaxed, the pressure changes by +0.41 and −0.35 GPa, which is a bulk modulus of 19.0 GPa. Each 1% of volume changes a by 0.48%, b by 0.26% and c by 0.50%, and the angles too.", "The r²SCAN+rVV10 gap changes by −8 meV when squeezed and by +8 meV when stretched, so dE/d ln V is 0.41 eV and dE/dP is −21.3 meV per GPa.", "The least direct gap changes by −8 meV when squeezed and by +7 meV when stretched, so its dE/d ln V is 0.36 eV and its dE/dP is −19.1 meV per GPa.", "A slope of under 1 eV in the volume is within the method's error, so even its sign is unsure.", "The remaining notes are on the crystal's structure and ground state.", "In our tests on crystals of molecules, so narrow a gap in r²SCAN+rVV10 was typically 25 to 40% narrower than HSE06's."]}, "run_times": {"this_property": ["r²SCAN+rVV10 relaxation in a fixed cell, 9 runs (46 atoms, 72 k-points): from 21 s (1 step) to 85 s (7 steps) on 16 vCPUs (Intel Xeon), summing to 8.8 min.", "r²SCAN+rVV10 single point with band energies, 3 runs (46 atoms, 20 k-points): from 11 s (bands at 17 k-points) to 15 s (bands at 28 k-points) on 16 vCPUs (Intel Xeon), summing to 40 s.", "Together these used 2.5 vCPU-hours."]}}